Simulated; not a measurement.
{"formula": "C18H20CoN4O6", "space_group": "P-1", "property": "lattice thermal conductivity", "of": {"temperature_K": 600}, "method": {"name": "the phonons' Boltzmann equation with three-phonon, four-phonon and isotope scattering but none by spins, and wave-like tunnelling between branches, on forces from r²SCAN+rVV10", "program": "The DFT code, phono3py 4.13 and FourPhonon 1.3, with our own scripts for the force constants", "known_error": "In our tests near 300 K, some in PBEsol, crystals that were too anharmonic for this method or had imaginary modes came out at 0.3 to 4 times the measured value."}, "notes": ["The forces are those of the ferromagnetic state that was calculated, at 0 K. Heat that the spins carry is left out, and so is their scattering of phonons. That scattering would lower the lattice's part, above all where the spins are disordered. In our test at 300 K, MnF₂, MnO and MnTe, and NiO and Fe₂O₃ with a U, came out at 0.7 to 1.4 times their measured conductivities, but Cr₂O₃ at 3.4 times.", "An element's sites are numbered in the order in which the structure lists them.", "Wavevectors q are in the reciprocal axes of the conventional cell.", "The remaining notes are on the crystal's structure and ground state.", "Without a U, the gap in r²SCAN+rVV10 of a compound with moments on an open d shell can be several times too narrow.", "r²SCAN+rVV10 can choose the wrong magnetic order, or give one to a crystal that really has none."], "caution": "Some of these results are doubtful; see the notes after them.", "structure": {"cell": {"a": 6.878, "b": 8.55, "c": 8.764, "alpha": 101.4, "beta": 113.14, "gamma": 103.94}, "sites": [["N", "2i", 0.1297, 0.9864, 0.2542], ["N", "2i", 0.2664, 0.0654, 0.5445], ["H", "2i", 0.0682, 0.6479, 0.0715], ["H", "2i", 0.1678, 0.4479, 0.2355], ["H", "2i", 0.1806, 0.2349, 0.4011], ["H", "2i", 0.2781, 0.9775, 0.9033], ["H", "2i", 0.3231, 0.5389, 0.5578], ["H", "2i", 0.3142, 0.8452, 1.0019], ["H", "2i", 0.3213, 0.1374, 0.6714], ["H", "2i", 0.3015, 0.5189, 0.8538], ["H", "2i", 0.3829, 0.8296, 0.7271], ["H", "2i", 0.4781, 0.5395, 0.1698], ["Co", "1a", 0, 0, 0], ["C", "2i", 0.1348, 0.6863, 0.2129], ["C", "2i", 0.1668, 0.8498, 0.3082], ["C", "2i", 0.1901, 0.5758, 0.3056], ["C", "2i", 0.1911, 0.1107, 0.3988], ["C", "2i", 0.2537, 0.8987, 0.4922], ["C", "2i", 0.2775, 0.6271, 0.489], ["C", "2i", 0.3116, 0.7895, 0.5857], ["C", "2i", 0.3798, 0.2798, 0.0179], ["C", "2i", 0.4802, 0.5332, 0.9222], ["O", "2i", 0.1961, 0.8776, 0.9235], ["O", "2i", 0.2492, 0.2369, 0.0818], ["O", "2i", 0.4052, 0.1758, 0.9074]], "relaxed_in": "r²SCAN+rVV10", "starting_structure": "a measured one from the Crystallography Open Database"}, "values": {"conductivity_W_per_m_K": null}, "ground_state": {"method": "r²SCAN+rVV10", "program": "dft", "energy_above_hull_meV_per_atom": 137, "magnetic_order": "ferromagnetic", "kind_of_order_is_decided_in_this_method": false}, "notes_on_the_results": {"notes": ["The conductivity isn't settled, since the calculation gives its phonons a mean width of 23.2% of their frequencies, counting none as over 100%, which is too wide for the method, whose limit is 8%. That width may be the method's error, since the crystal has stiff bonds, with phonons up to 3534 cm⁻¹, and where such bonds swing, as in a molecular ion, this method can overstate four-phonon scattering. Without four-phonon scattering, whose calculated rates are unsure once they are so high, the mean width would be 4.1%. The fitted force constants give no imaginary phonon.", "Much of the heat would pass by tunnelling between modes, which this method overestimates in a crystal of weakly bound layers, chains or molecules. The solution itself came to 2.27 W/(m K), as a mean over directions. That and the figures below may be far off, and count as no values. In our tests, crystals that were too anharmonic mostly came out at 0.4 to 0.9 times their measured conductivities, but CuI at 4 times. The force constants were fitted to the forces in 142 randomly displaced supercells, with Born charges found by perturbation theory with PBEsol+U, on the crystal as relaxed in that, with a U of 3.32 eV on Co.", "By direction, the solution came to 1.80 W/(m K) along a, 2.66 along b and 2.45 along c, and its principal values are 1.38, 2.55 and 2.87. The lowest lies 25° from the normal to b and c. The lowest isn't settled, since much of it is tunnelling between modes, which this method overestimates across weakly bound layers or chains. The middle principal value, 2.55, may be too high, since 94% of it is tunnelling between modes, which this method overestimates across weakly bound chains or molecules.", "The heat capacity is 2.91 MJ/(m³ K). In displacements as large as classical thermal motion's, the cubic forces are 17% of the harmonic ones. The strongest bonds set that figure, which says little of a loosely held atom. Over all the modes, most of which carry little heat, the phonons' widths are on average 23.2% of their frequencies, and would be 4.1% without four-phonon scattering. Four-phonon collisions make 42% of the scattering of those that carry the heat.", "Half of the heat is carried by phonons below 44 cm⁻¹, and nine tenths below 228, in a spectrum that reaches 3534 and whose widest gap runs from 1680 to 2998. Half is carried by free paths of over 2.1 nm, in modes that hold 0.44% of the heat capacity. Half is carried by phonons that are faster than 2.0 km/s, and half by those that live longer than 0.97 ps. These medians follow whichever modes still carry the heat, so more scattering can raise them.", "By frequency, in steps of 50 cm⁻¹ from zero, the shares of the heat are 61, 18, 6, 3, 3 and 5%, with 4% above 300. By branch, counted from the lowest at each wavevector, the first 6 carry 27, 22, 17, 2, 2 and 2%, and the other 141 together 27%.", "These are the 8 modes with the largest shares of the heat on this mesh of 125 wavevectors, each with its number of equivalent wavevectors, its frequency, speed and lifetime, and their joint share: branch 3 at q = (1/5, 0, −1/5), ×2, 46 cm⁻¹, 3.6 km/s, 2.1 ps, 5.5%; branch 3 at q = (1/5, −1/5, 0), ×2, 44 cm⁻¹, 3.4 km/s, 1.8 ps, 4.1%; branch 1 at q = (1/5, −1/5, 0), ×2, 24 cm⁻¹, 2.2 km/s, 4.0 ps, 3.9%; branch 2 at q = (0, 1/5, 0), ×2, 23 cm⁻¹, 2.9 km/s, 2.4 ps, 3.3%; branch 2 at q = (0, 0, 1/5), ×2, 19 cm⁻¹, 2.3 km/s, 3.5 ps, 3.0%; branch 2 at q = (1/5, −1/5, 0), ×2, 27 cm⁻¹, 2.3 km/s, 2.9 ps, 3.0%; branch 1 at q = (0, 1/5, −1/5), ×2, 17 cm⁻¹, 1.8 km/s, 5.3 ps, 2.9%; branch 2 at q = (1/5, 0, 0), ×2, 30 cm⁻¹, 2.7 km/s, 2.0 ps, 2.7%. The modes nearest Γ also stand for the longer waves that the mesh misses, so their shares, and those of the lowest frequencies, depend on the mesh. The four-phonon rates are sampled at random, so the lifetime and share of a mode that is scattered mostly that way can be far off.", "It would be 11% higher without four-phonon scattering, the same with one isotope of each element, and the same by relaxation times. Tunnelling between modes gives 93% of it, or 2.1 W/(m K), which is left out of the shares of the heat above. In grains of 100 nm, whose walls scatter every phonon, it is 2.26 W/(m K), or 100% as much. That includes 2.1 W/(m K) of tunnelling, which was calculated again with the walls' scattering added to the modes' widths. Of the heat in those grains, tunnelling aside, half is carried below 44 cm⁻¹ and nine tenths below 230, and the lowest three branches carry 65%. Tunnelling isn't calculated again for the mean values without four-phonon scattering and with one isotope of each element, but is held at 2.1 W/(m K).", "By the fitted force constants, the lowest optical mode at Γ is 60 cm⁻¹, with 53% of its kinetic energy on C (16% on C7 and 14% on C6) and 20% on O; and the lowest mode of the waves that double the cell, at q = (0, 1/2, 0), is 23 cm⁻¹, with 35% of its kinetic energy on C, 27% on O (10% on O1), 18% on Co and 16% on N. Under 40 cm⁻¹ the fit can be off by tens of cm⁻¹, and can hide a weak instability. A mode can be low because its atoms are heavy, so these shares needn't show which atom is held most loosely.", "At 600 K its phonons are strongly damped. Heat then also shifts their frequencies, which is left out, and can change the value by a third or more. The widths and the four-phonon share may be too high, and the conductivity too low, since the crystal has stiff bonds, with phonons up to 3534 cm⁻¹, and where such bonds swing, as in a molecular ion, this method can overstate four-phonon scattering. Hydrogen's zero-point motion is large, and its effect on the force constants is left out. In our test, r²SCAN gave LiH 1.5 times its measured conductivity, and NaH 3 times a pressed pellet's.", "In its harmonic spectrum, by frozen waves, a mode at Γ or on the zone's boundary is too soft, beside the calculation's noise, to be sure of its frequency or that it's real.", "The remaining notes are on the crystal's structure and ground state.", "The magnetic order is undecided, since the lowest states are too close to rank with confidence."]}, "run_times": {"this_property": ["Drawing of randomly displaced supercells: 19 s on 4 vCPUs (AMD EPYC).", "r²SCAN+rVV10 single point, 146 runs (spin-polarised): from 33 s (147 atoms, 4 k-points) to 5.0 min (147 atoms, 18 k-points) on 16 vCPUs (Intel Xeon), summing to 4.5 h.", "PBEsol+U single point, 2 runs (49 atoms, 36 k-points, spin-polarised): 17 to 22 s each on 16 vCPUs (Intel Xeon).", "PBEsol+U search for the lowest filling of the orbitals (49 atoms, 8 k-points, spin-polarised, light settings): 65 s on 4 vCPUs (Intel Xeon).", "PBEsol+U relaxation, 2 runs (49 atoms, spin-polarised): 54 s (96 k-points, 2 steps) and 84 s (36 k-points, 14 steps) on 16 vCPUs (Intel Xeon).", "PBEsol+U single point with band energies, 3 runs (49 atoms, 96 k-points, spin-polarised): from 41 s (bands at 30 k-points) to 56 s (bands at 88 k-points) on 16 vCPUs (Intel Xeon), summing to 2.5 min.", "PBEsol+U DFPT permittivity and Born charges with their ground state (49 atoms, 24 k-points, further k-points of its own for the field's response, spin-polarised): 5.3 min on 16 vCPUs (Intel Xeon).", "phono3py and FourPhonon, phonon Boltzmann transport with three-phonon scattering and randomly sampled four-phonon processes, after a fit of force constants to given forces (49 atoms, 125 three-phonon q-points): 2.2 h on 16 vCPUs (Intel Xeon).", "Together these used 109 vCPU-hours."]}}